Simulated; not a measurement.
{"formula": "Sc6Cu2Ga", "space_group": "Immm", "property": "plasma frequency and Fermi velocity", "method": {"name": "r²SCAN", "program": "The DFT code and BoltzTraP2 26.3.1", "known_error": "In our tests on 28 metals, its plasma frequencies missed the measured ones by 13% in the median and were mostly too high, most of all in the magnets Fe and FeSn, at 1.7 and 2.6 times the measured."}, "notes": ["BoltzTraP2 interpolated the bands from 677 irreducible k-points. The sums over the Fermi surface are at 300 K, without spin–orbit coupling. The plasma frequency is Drude's, unscreened. All electrons are taken to have one mean free path λ, which isn't calculated. Correlations that make electrons heavier are left out.", "These are the figures of the magnetic order that is given, and can change much with that order."], "caution": "The crystal's structure or ground state is in some doubt; see the notes after the results.", "structure": {"cell": {"a": 8.872, "b": 8.946, "c": 9.205}, "sites": [["Sc", "8l", 0, 0.2126, 0.1773], ["Sc", "8m", 0.2975, 0, 0.237], ["Sc", "8n", 0.3181, 0.2779, 0], ["Cu", "4e", 0.1405, 0, 0], ["Cu", "4i", 0, 0, 0.3712], ["Ga", "2b", 0, 0.5, 0.5], ["Ga", "2d", 0.5, 0, 0.5]], "relaxed_in": "r²SCAN", "starting_structure": "a calculated one from the Alexandria database"}, "values": {"plasma_frequency_eV": 1.41, "rms_fermi_velocity_1e5_m_per_s": 1.33, "resistivity_times_mean_free_path_1e-16_ohm_m2": 37.5, "lowest_plasma_frequency_eV": 1.37, "highest_plasma_frequency_eV": 1.43, "resistivity_times_mean_free_path_along_best_axis_1e-16_ohm_m2": 36.9, "resistivity_times_mean_free_path_along_worst_axis_1e-16_ohm_m2": 38.9, "spin_polarisation_of_current_percent": -4}, "ground_state": {"method": "r²SCAN", "program": "dft", "energy_above_hull_meV_per_atom": 37, "magnetic_order": "ferromagnetic", "kind_of_order_is_decided_in_this_method": false}, "notes_on_the_results": {"notes": ["The plasma frequency is 1.43 eV along b, 1.41 along a and 1.37 along c, with a root mean square of 1.41.", "The resistivity times λ is 36.9 × 10⁻¹⁶ Ω m² along b, 36.9 along a and 38.9 along c, with a harmonic mean of 37.5.", "The mean plasma frequency is 0.97 eV for the majority spin and 1.02 eV for the minority spin, which add in squares. In these sums the two spins have 0.38 and 0.48 states per eV and atom, with root-mean-square velocities of 1.38 and 1.29 × 10⁵ m/s. With one relaxation time, the current's spin polarisation is 4%, in favour of the minority spin.", "The remaining notes are on the crystal's structure and ground state.", "The magnetic order is undecided, since the lowest states are too close to rank with confidence. DFT often gives a metal weak moments that the real one lacks, so this one's may not be real."]}, "run_times": {"this_property": ["r²SCAN single point with band energies, 8 runs (18 atoms, 256 k-points, spin-polarised): from 52 s (bands at 46 k-points) to 7.2 min (bands at 280 k-points) on 16 vCPUs, summing to 19 min.", "BoltzTraP2, band interpolation and Boltzmann transport, 4 runs (18 atoms): from 6 s (23 bands, 46 irreducible k-points) to 13 s (24 bands, 677 irreducible k-points) on 4 vCPUs (AMD EPYC), summing to 31 s.", "Together these used 5.2 vCPU-hours."]}}